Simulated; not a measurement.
{"formula": "La3TiO6", "space_group": "Cmc2_1", "property": "Bader charges", "method": {"name": "r²SCAN+U (U = 1.4 eV on Ti), with Bader's analysis of the density", "program": "our DFT code", "known_error": "In our tests on over 100 crystals, our DFT code's and VASP's mean charges of an element differed by 0.01 e in the median, and by about 0.3 e at most, in perchlorates, where our DFT code's match a calculation with all the electrons."}, "notes": ["A Bader charge is not an oxidation state: in a salt it's usually smaller, and in an alloy it also counts how the atoms share the space.", "Our own script averages the atoms' charges, and gives any maximum of the density on a bond between two like atoms of a non-metal or metalloid to those atoms.", "The remaining notes are on the crystal's structure and ground state.", "r²SCAN+U can choose the wrong magnetic order, or give one to a crystal that really has none.", "A U can give moments to a compound with one d electron that really has none, as it does the metal SrVO₃, and VO₂, whose ions really pair."], "caution": "The crystal's structure or ground state is in some doubt; see the notes after the results.", "structure": {"cell": {"a": 9.491, "b": 11.822, "c": 5.757}, "sites": [["La", "4a", 0, 0.1045, 0], ["La", "8b", 0.1947, 0.3925, 0.0385], ["Ti", "4a", 0, 0.308, 0.5735], ["O", "4a", 0, 0.2818, 0.2435], ["O", "4a", 0, 0.4488, 0.7486], ["O", "8b", 0.1579, 0.2435, 0.7395], ["O", "8b", 0.1586, 0.0115, 0.2719]], "relaxed_in": "r²SCAN+U (U = 1.4 eV on Ti)", "starting_structure": "a calculated one from the Alexandria database"}, "values": {"mean_charges_e": {"La": 2.12, "Ti": 1.92, "O": -1.38}, "mean_basin_volumes_Å3": {"La": 19.0, "Ti": 10.6, "O": 15.7}}, "ground_state": {"method": "r²SCAN+U", "program": "our DFT code", "energy_above_hull_meV_per_atom": 75, "magnetic_order": "ferromagnetic", "kind_of_order_is_decided_in_this_method": false}, "notes_on_the_results": {"notes": ["The remaining notes are on the crystal's structure and ground state.", "The magnetic order is undecided, since the lowest states are too close to rank with confidence.", "The gap depends on the order: in r²SCAN+U and on the same k-points, another state, with opposed spins and no net moment, has a gap that is 0.06 eV wider."]}, "run_times": {"this_property": ["Our DFT code, r²SCAN+U single point with Bader charges (20 atoms, 128 k-points, spin-polarised): 66 s on 16 vCPUs (AMD EPYC)."]}}